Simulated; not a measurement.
{"formula": "La2Ta2O5Se2", "space_group": "I4/mmm", "property": "band gap", "method": {"name": "HSE06, without phonons or spin–orbit coupling", "program": "dft", "known_error": "In our tests HSE06 left no gap in two magnets that are measured to have one of about 1 eV or more."}, "notes": ["The calculation keeps the crystal's symmetry, so it could miss a gap that needs orbitals or charges to order, or atoms to pair.", "Spin–orbit coupling, which is left out, can open a gap in a partly filled 4d or 5d shell.", "An atomic sphere holds only a third to three quarters of a 4d or 5d ion's spin.", "The remaining notes are on the crystal's structure and ground state.", "Without a U, r²SCAN can turn an insulating oxide or halide with moments into a metal.", "r²SCAN can give a metal moments that are too large, or that the real one lacks, and can choose the wrong order."], "caution": "The crystal's structure or ground state is in some doubt; see the notes after the results.", "structure": {"cell": {"a": 4.086, "c": 23.465}, "sites": [["La", "4e", 0, 0, 0.3419], ["Ta", "4e", 0, 0, 0.0804], ["O", "2a", 0, 0, 0], ["O", "8g", 0, 0.5, 0.0904], ["Se", "4e", 0, 0, 0.2005]], "relaxed_in": "r²SCAN", "starting_structure": "a calculated one from the Alexandria database"}, "values": {"band_gap_eV": 0.0, "sizes_of_the_largest_moments_within_atomic_spheres_μB": {"Ta": 0.2}}, "ground_state": {"method": "r²SCAN", "program": "dft", "energy_above_hull_meV_per_atom": 125, "band_gap_eV": 0.0, "band_gap_with_spin_orbit_eV": 0.0, "magnetic_order": "ferromagnetic", "kind_of_order_is_decided_in_this_method": false}, "notes_on_the_results": {"notes": ["Neither spin has a gap at the Fermi level in HSE06.", "The remaining notes are on the crystal's structure and ground state.", "The magnetic order is undecided, since the lowest states are too close to rank with confidence.", "The moments vanish in a run with spin–orbit coupling, so the magnetic order that is given may exist only without it."]}, "run_times": {"this_property": ["HSE06 single point with band energies (11 atoms, 147 k-points, bands at 10 k-points, spin-polarised): 66 s on 16 vCPUs (AMD EPYC).", "HSE06 single point with band energies (11 atoms, 147 k-points, bands at 10 k-points, spin-polarised): 47 s on 32 vCPUs (Intel Xeon).", "PBEsol+U single point, 4 runs (11 atoms, 25 k-points, spin-polarised): 5 to 15 s each on 4 vCPUs (AMD EPYC), summing to 40 s.", "PBEsol+U search for the lowest filling of the orbitals (11 atoms, 25 k-points, spin-polarised, light settings): 32 s on 4 vCPUs (AMD EPYC).", "Together these used 47 vCPU-minutes."]}}